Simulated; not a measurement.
{"formula": "ZnInGaO4", "crystal": "ordered InGaZnO4", "space_group": "R3m", "property": "how much a point defect lowers the lattice thermal conductivity", "of": {"defect": "Nb on Zn's site", "site": "3a (0, 0, -0.0004)", "charge": 3, "unpaired_electrons": 0, "guest's_distance_from_that_site_in_r²SCAN_Å": 0.02, "masses_amu": {"Nb": 92.9, "Zn": 65.4}, "1e20_per_cm3_as_percent_of_the_atoms": 0.12}, "series": ["Defects on Zn's site in ordered InGaZnO4, at a charge of +3, as scatterers of heat", "Nb on Zn's site in ordered InGaZnO4, at each charge, as a scatterer of heat", "Nb on Zn's site in different crystals, at a charge of +3, as a scatterer of heat"], "method": {"programs": "VASP 6.6.1 for the forces, phono3py 4.13 for three-phonon scattering and the Boltzmann equation, FourPhonon 1.3 for four-phonon scattering, and our own scripts for the sum over the three lowest branches, isotope scattering (by Tamura's formula), relaxations, force constants and T-matrix", "steps": ["The defect's spin and starting structure were taken from a separate search of ours in VASP, among several structures. By that search's energies in r²SCAN, set against HSE06's band edges, this is its stable charge for Fermi levels from 0 to 2.59 eV above the valence-band top, in a gap of 3.03 eV.", "It was relaxed in r²SCAN in supercells of 63 and 175 sites, and from r²SCAN's structure in HSE06 and in PBEsol in 63, each at that method's own lattice constants, in a uniform background charge. Its distances and stretching constants are given for the large supercell in r²SCAN, and for the small one in the other two.", "In each of those, force constants were calculated for the guest and its first neighbours, and for any far-moved or spin-bearing atoms and their neighbours, by moves of ±0.02 Å, with symmetry used for equivalent atoms. In r²SCAN's small supercell that was done for the nearest 15 atoms, out to about the second neighbours, and every method takes the outer ones' part from there. HSE06 and PBEsol take the change from the small supercell to the large one from r²SCAN. Further out, to about 9 Å, the change in the force constants comes from the defect's strain and the pure crystal's third-order constants.", "Each phonon's rate of scattering is the T-matrix's, which holds to all orders for one defect in an endless crystal (after Mingo and others, 2010). It's averaged over the defect's orientations, multiplied by the concentration, and added to the phonon's other rates. A rate that is given for a frequency is a weighted mean over the phonons within about 12% of it, each scaled to it as the fourth power (or within about 20% and as the square, for the pure crystal's). So near a sharp resonance it can be far from the rate at that very frequency. Mass and bonds interfere, so their separate parts don't add up to the whole. A resonance here is a frequency at which one scattering channel's phase shift rises through an odd multiple of π/2, where that channel scatters as strongly as it can. It may be sharp or very broad, and is counted only if the shift goes on by at least 0.1π before it falls back. The shifts are found with the crystal's spectrum smoothed over about 0.2% of its highest frequency, so a resonance that needs a sharper feature of that spectrum, such as a flat band's edge, isn't counted. In 200 tests on coarser grids of frequencies and wavevectors, 96% gave the same result within 3%. In the others the lowest resonance moved by up to 60%, or was found on only one grid.", "The pure crystal was relaxed in each method, at 0 K and with no thermal expansion. HSE06's was relaxed in r²SCAN with the hybrid's change in the forces and stress added, as found in a supercell of 63 atoms.", "Its harmonic force constants come from moving each atom by ±0.02 Å, in r²SCAN in a supercell of 224 atoms. HSE06's and PBEsol's are those, plus the method's own difference from r²SCAN in 63 atoms. Each supercell has one k-point, away from Γ, and a cutoff of 420 eV. The dipoles' long-range part has VASP's Born charges in PBEsol, and the electronic permittivity in r²SCAN from our DFT code. It's multiplied by 1.07 in HSE06 and 0.89 in PBEsol, as fitted to their distant force constants.", "Its third- and fourth-order constants were fitted to the forces in small, randomly shaken supercells, in r²SCAN and in PBEsol. HSE06 has no fit of its own. It takes r²SCAN's, with the third order multiplied by 0.97, the ratio of the two methods' cubic forces in one shaken supercell.", "The conductivity is the lattice's alone, with three-phonon, four-phonon and natural isotope scattering, and is a mean over directions unless one is named. Relaxation times were summed over a mesh of 4,761 wavevectors, except in the three lowest branches, which our own script summed over 6,000 distinct ones that crowd towards Γ. There the three- and four-phonon rates are interpolated, with the three-phonon ones near Γ calculated on meshes two and four times as fine. For longer waves than were calculated, both are taken to fall as the square of the frequency. What the full solution of the Boltzmann equation adds to the relaxation times' result was taken from a mesh of 729 wavevectors, and the tunnelling between branches was added."], "known_error": "This method missed our pass mark against measurements at 300 K. For 11 impurities that give few free carriers, r²SCAN's added thermal resistivity is typically off by a factor of 1.6, either way, where the mark was 1.5. The worst three are off by 2.5 to 3, and the conductivity itself typically by 22%. Of 21 pairs of their samples that differ clearly, 15 are in the right order. A twelfth impurity gave no result. No oxide is in that check. It's much worse for dopants that give free carriers. For five in Si, 3C-SiC and GaN, the measured added resistivity is typically four times r²SCAN's, and can be far more, probably because the carriers' own scattering is left out. So these values aren't those of a crystal with that many free carriers. The change in the force constants is cut off beyond the nearest atoms, in every method alike. Against r²SCAN's own forces for a frozen sound wave, on ten dopants, that put the bonds' part of the scattering off by about 10% in the middle of the acoustic band, and by a typical factor of 1.5 (2.7 at worst) at the lowest frequencies tested, either way. Against published calculations of 12 defects, r²SCAN's added resistivity is within 40% for nine. For three shallow dopants it's about two to four times smaller than theirs, which we haven't explained."}, "results": {"r²SCAN": {"mean_conductivity_at_300_K_without_free_carriers_W_per_m_K": {"pure": 24.6, "1e17 per cm³": 24.6, "1e18 per cm³": 24.5, "1e19 per cm³": 23.2, "1e20 per cm³": 18.0, "1e21 per cm³": 9.99}, "defects_per_cm3_that_lower_it_by": {"a tenth": 2e+19, "half": 4.9e+20}, "with_1e20_defects_per_cm3": {"fall_at_300_K_percent": 27, "added_thermal_resistivity_at_300_K_m_K_per_kW": 15, "conductivity_at_300_K_with_part_of_the_scattering_W_per_m_K": {"the change of mass alone": 23.8, "the change of the bonds alone": 18.1}, "other_conductivities_W_per_m_K": {"across c, at 300 K": {"pure": 27.8, "with_defects": 20.3}, "along c, at 300 K": {"pure": 18.2, "with_defects": 13.5}, "at 200 K": {"pure": 43.5, "with_defects": 28.0}, "at 400 K": {"pure": 17.2, "with_defects": 13.5}, "at 600 K": {"pure": 10.6, "with_defects": 8.95}, "with boundaries that limit free paths to 20 nm, at 300 K": {"pure": 5.76, "with_defects": 4.65}, "with boundaries that limit free paths to 100 nm, at 300 K": {"pure": 10.4, "with_defects": 7.38}, "with boundaries that limit free paths to 1000 nm, at 300 K": {"pure": 17.0, "with_defects": 11.4}}, "below_which_half_of_the_heat_is_carried_by_relaxation_times_at_300_K": {"frequency_THz": {"pure": 1.7}, "free_path_nm": {"pure": 180}}, "mean_scattering_rates_of_phonons_at_300_K_per_ns": {"0.5 THz": {"by_the_defects": 0.066, "by_their_mass_alone": 0.00096, "by_their_bonds_alone": 0.065, "in_the_pure_crystal": 1.8}, "1 THz": {"by_the_defects": 1.7, "by_their_mass_alone": 0.018, "by_their_bonds_alone": 1.7, "in_the_pure_crystal": 8.0}, "1.5 THz": {"by_the_defects": 20, "by_their_mass_alone": 0.12, "by_their_bonds_alone": 20, "in_the_pure_crystal": 21}, "2 THz": {"by_the_defects": 180, "by_their_mass_alone": 0.58, "by_their_bonds_alone": 180, "in_the_pure_crystal": 37}, "3 THz": {"by_the_defects": 75, "by_their_mass_alone": 7.8, "by_their_bonds_alone": 72, "in_the_pure_crystal": 130}, "4 THz": {"by_the_defects": 89, "by_their_mass_alone": 18, "by_their_bonds_alone": 90, "in_the_pure_crystal": 170}}}, "lowest_resonance": {"frequency_THz": 1.8}, "the_guest's_neighbours": [{"to": "3 O", "distance_Å": 1.87, "stretching_constant_eV_per_Å2": 21.5}, {"to": "1 O", "distance_Å": 1.88, "stretching_constant_eV_per_Å2": 18.9}, {"to": "1 O", "distance_Å": 2.36, "stretching_constant_eV_per_Å2": -0.2}], "Zn's_neighbours_in_the_pure_crystal": [{"to": "1 O", "distance_Å": 1.97, "stretching_constant_eV_per_Å2": 5.5}, {"to": "3 O", "distance_Å": 2.0, "stretching_constant_eV_per_Å2": 4.9}, {"to": "1 O", "distance_Å": 2.52, "stretching_constant_eV_per_Å2": -0.7}], "principal_stiffnesses_against_moving_that_atom_alone_eV_per_Å2": {"Nb": [35.5, 44.3, 44.3], "Zn in the pure crystal": [10.4, 10.4, 11.0]}}, "HSE06": {"mean_conductivity_at_300_K_without_free_carriers_W_per_m_K": {"pure": 25.5, "1e17 per cm³": 25.5, "1e18 per cm³": 25.3, "1e19 per cm³": 23.9, "1e20 per cm³": 18.5, "1e21 per cm³": 10.2}, "defects_per_cm3_that_lower_it_by": {"a tenth": 1.9e+19, "half": 4.7e+20}, "with_1e20_defects_per_cm3": {"fall_at_300_K_percent": 28, "added_thermal_resistivity_at_300_K_m_K_per_kW": 15, "conductivity_at_300_K_with_part_of_the_scattering_W_per_m_K": {"the change of mass alone": 24.6, "the change of the bonds alone": 18.6}, "other_conductivities_W_per_m_K": {"across c, at 300 K": {"pure": 28.7, "with_defects": 20.7}, "along c, at 300 K": {"pure": 19.1, "with_defects": 14.0}, "at 200 K": {"pure": 44.8, "with_defects": 28.4}, "at 400 K": {"pure": 17.8, "with_defects": 13.8}, "at 600 K": {"pure": 11.0, "with_defects": 9.22}, "with boundaries that limit free paths to 20 nm, at 300 K": {"pure": 5.88, "with_defects": 4.74}, "with boundaries that limit free paths to 100 nm, at 300 K": {"pure": 10.7, "with_defects": 7.51}, "with boundaries that limit free paths to 1000 nm, at 300 K": {"pure": 17.4, "with_defects": 11.6}}, "below_which_half_of_the_heat_is_carried_by_relaxation_times_at_300_K": {"frequency_THz": {"pure": 1.7}, "free_path_nm": {"pure": 180}}, "mean_scattering_rates_of_phonons_at_300_K_per_ns": {"0.5 THz": {"by_the_defects": 0.067, "by_their_mass_alone": 0.0009, "by_their_bonds_alone": 0.066, "in_the_pure_crystal": 1.7}, "1 THz": {"by_the_defects": 1.7, "by_their_mass_alone": 0.016, "by_their_bonds_alone": 1.7, "in_the_pure_crystal": 8.2}, "1.5 THz": {"by_the_defects": 19, "by_their_mass_alone": 0.11, "by_their_bonds_alone": 19, "in_the_pure_crystal": 20}, "2 THz": {"by_the_defects": 200, "by_their_mass_alone": 0.47, "by_their_bonds_alone": 200, "in_the_pure_crystal": 35}, "3 THz": {"by_the_defects": 83, "by_their_mass_alone": 6.0, "by_their_bonds_alone": 81, "in_the_pure_crystal": 120}, "4 THz": {"by_the_defects": 87, "by_their_mass_alone": 19, "by_their_bonds_alone": 86, "in_the_pure_crystal": 170}}}, "lowest_resonance": {"frequency_THz": 1.9}, "the_guest's_neighbours": [{"to": "3 O", "distance_Å": 1.86, "stretching_constant_eV_per_Å2": 22.1}, {"to": "1 O", "distance_Å": 1.88, "stretching_constant_eV_per_Å2": 18.2}, {"to": "1 O", "stretching_constant_eV_per_Å2": -0.5}], "Zn's_neighbours_in_the_pure_crystal": [{"to": "1 O", "distance_Å": 1.98, "stretching_constant_eV_per_Å2": 5.2}, {"to": "3 O", "distance_Å": 2.0, "stretching_constant_eV_per_Å2": 4.9}, {"to": "1 O", "distance_Å": 2.54, "stretching_constant_eV_per_Å2": -0.8}], "principal_stiffnesses_against_moving_that_atom_alone_eV_per_Å2": {"Nb": [35.7, 47.5, 47.5], "Zn in the pure crystal": [10.7, 10.7, 10.9]}}, "PBEsol": {"mean_conductivity_at_300_K_without_free_carriers_W_per_m_K": {"pure": 23.3, "1e17 per cm³": 23.3, "1e18 per cm³": 23.2, "1e19 per cm³": 22.2, "1e20 per cm³": 17.5, "1e21 per cm³": 9.85}, "defects_per_cm3_that_lower_it_by": {"a tenth": 2.4e+19, "half": 5.6e+20}, "with_1e20_defects_per_cm3": {"fall_at_300_K_percent": 25, "added_thermal_resistivity_at_300_K_m_K_per_kW": 14, "conductivity_at_300_K_with_part_of_the_scattering_W_per_m_K": {"the change of mass alone": 22.5, "the change of the bonds alone": 17.6}, "other_conductivities_W_per_m_K": {"across c, at 300 K": {"pure": 26.2, "with_defects": 19.5}, "along c, at 300 K": {"pure": 17.5, "with_defects": 13.5}, "at 200 K": {"pure": 41.0, "with_defects": 27.3}, "at 400 K": {"pure": 16.3, "with_defects": 13.1}, "at 600 K": {"pure": 10.2, "with_defects": 8.75}, "with boundaries that limit free paths to 20 nm, at 300 K": {"pure": 5.48, "with_defects": 4.44}, "with boundaries that limit free paths to 100 nm, at 300 K": {"pure": 9.81, "with_defects": 7.09}, "with boundaries that limit free paths to 1000 nm, at 300 K": {"pure": 16.0, "with_defects": 11.1}}, "below_which_half_of_the_heat_is_carried_by_relaxation_times_at_300_K": {"frequency_THz": {"pure": 1.6}, "free_path_nm": {"pure": 190}}, "mean_scattering_rates_of_phonons_at_300_K_per_ns": {"0.5 THz": {"by_the_defects": 0.059, "by_their_mass_alone": 0.0011, "by_their_bonds_alone": 0.058, "in_the_pure_crystal": 1.9}, "1 THz": {"by_the_defects": 1.5, "by_their_mass_alone": 0.02, "by_their_bonds_alone": 1.4, "in_the_pure_crystal": 8.4}, "1.5 THz": {"by_the_defects": 15, "by_their_mass_alone": 0.13, "by_their_bonds_alone": 15, "in_the_pure_crystal": 22}, "2 THz": {"by_the_defects": 170, "by_their_mass_alone": 0.71, "by_their_bonds_alone": 170, "in_the_pure_crystal": 40}, "3 THz": {"by_the_defects": 60, "by_their_mass_alone": 11, "by_their_bonds_alone": 57, "in_the_pure_crystal": 120}, "4 THz": {"by_the_defects": 88, "by_their_mass_alone": 18, "by_their_bonds_alone": 89, "in_the_pure_crystal": 190}}}, "lowest_resonance": {"frequency_THz": 1.9}, "the_guest's_neighbours": [{"to": "3 O", "distance_Å": 1.87, "stretching_constant_eV_per_Å2": 20.4}, {"to": "1 O", "distance_Å": 1.89, "stretching_constant_eV_per_Å2": 17.6}, {"to": "1 O", "stretching_constant_eV_per_Å2": 0.3}], "Zn's_neighbours_in_the_pure_crystal": [{"to": "1 O", "distance_Å": 1.97, "stretching_constant_eV_per_Å2": 5.4}, {"to": "3 O", "distance_Å": 2.0, "stretching_constant_eV_per_Å2": 4.7}, {"to": "1 O", "distance_Å": 2.52, "stretching_constant_eV_per_Å2": -0.7}], "principal_stiffnesses_against_moving_that_atom_alone_eV_per_Å2": {"Nb": [34.2, 42.8, 42.9], "Zn in the pure crystal": [10.0, 10.0, 10.5]}}}, "structure": {"host": {"cell_in_Å": {"r²SCAN": {"a": 3.317, "c": 25.809}, "HSE06": {"a": 3.313, "c": 25.837}, "PBEsol": {"a": 3.317, "c": 25.791}}, "sites_in_r²SCAN": [["Zn", "3a", 0.0, 0.0, -0.0004], ["In", "3a", 0.0, 0.0, 0.2153], ["Ga", "3a", 0.0, 0.0, 0.4313], ["O", "3a", 0.0, 0.0, 0.0973], ["O", "3a", 0.0, 0.0, 0.3548], ["O", "3a", 0.0, 0.0, 0.507], ["O", "3a", 0.0, 0.0, 0.9232]], "starting_structure": "a calculated one from the Materials Project"}, "the_guest's_place_in_r²SCAN_as_fractions_of_the_cell": [0.0, 0.0, 0.999], "nearby_atoms_in_r²SCAN_in_Å_from_the_guest_with_x_along_a_and_y_in_the_plane_of_a_and_b": [["Nb", 0.0, 0.0, 0.0], ["O", -1.58, -0.91, 0.4], ["O", 0.0, 1.83, 0.4], ["O", 1.58, -0.91, 0.4], ["O", 0.0, 0.0, -1.88], ["O", 0.0, 0.0, 2.36], ["Ga", -1.67, -0.96, 2.74], ["Ga", 0.0, 1.93, 2.74], ["Ga", 1.67, -0.96, 2.74], ["Zn", 1.68, -2.99, -0.04], ["Zn", 1.75, 2.95, -0.04], ["Zn", -1.75, 2.95, -0.04], ["Zn", 3.43, 0.04, -0.04], ["Zn", -3.43, 0.04, -0.04], ["Zn", -1.68, -2.99, -0.04]]}, "notes": {"on all the methods": ["These values are for this defect alone, spread at random, with no clusters or precipitates. The higher concentrations may be far more than the crystal can dissolve.", "A charged defect comes with free carriers or with other defects that balance its charge, and their own scattering is left out, as is any heat that carriers conduct. For a shallow dopant, the free carriers can scatter more than the dopant does.", "The charge's pull on the ions is included only within the supercell. In 16 tests in r²SCAN, carrying it on to 11 Å by Coulomb's law typically raised the added resistivity by about 10% (from −4 to +21%), so it's probably a little low here, unless other charges screen that pull. The rates at the lowest frequencies typically rose by half, and at most nearly threefold, while some others fell. In 56 more tests it moved the lowest resonance by over 10% in about a tenth, and at most by a factor of two.", "In r²SCAN the defect has less symmetry in the small supercell than in the large one. So where HSE06 and PBEsol split neighbours or stiffnesses that are alike in r²SCAN, that's probably their small supercell's doing.", "Spin–orbit coupling is left out.", "In r²SCAN, the added resistivity at 1e20 per cm³ changes by 0.21% without the finest mesh of wavevectors, by relaxation times, and by 5.3% if the second neighbours' own force constants come from the strain alone.", "The real material's atoms are disordered, which scatters phonons strongly. This ordered model conducts much better, so a defect lowers its conductivity by a larger share.", "The pure crystal's own force constants and scattering rates were calculated once beforehand, in 1,491 core-hours, which the runs below leave out.", "VASP prints its BRMIX warning once in a charged cell's first, rough run, since that starts from neutral atoms' density. That one is harmless."]}, "run_times": ["r²SCAN relaxation in VASP (63 atoms): 1,154 s on 16 vCPUs (AMD EPYC).", "r²SCAN force constants in VASP, 2 runs (63 atoms): 2,837 to 2,914 s each on 16 vCPUs (AMD EPYC, Intel Xeon).", "the change in the force constants, and the supercell's stability, 4 runs: 2 s each on 4 vCPUs (AMD EPYC, Intel Xeon).", "r²SCAN relaxation in VASP, 2 runs (175 atoms): 1,335 to 1,717 s each on 32 vCPUs (AMD EPYC).", "r²SCAN force constants in VASP, 4 runs (175 atoms): 2,117 to 4,649 s each on 32 vCPUs (AMD EPYC, Intel Xeon).", "the T-matrix, and the Boltzmann equation in phono3py, 3 runs: 237 to 331 s each on 16 vCPUs (AMD EPYC, Intel Xeon).", "the scattering's phase shifts, for any resonances, 3 runs: 74 to 81 s each on 16 vCPUs (AMD EPYC, Intel Xeon).", "HSE06 relaxation in VASP (63 atoms): 1,335 s on 16 vCPUs (Intel Xeon).", "HSE06 force constants in VASP, 5 runs (63 atoms): 1,948 to 2,593 s each on 16 vCPUs (AMD EPYC, Intel Xeon).", "PBEsol relaxation in VASP (63 atoms): 190 s on 16 vCPUs (Intel Xeon).", "PBEsol force constants in VASP (63 atoms): 1,477 s on 16 vCPUs (AMD EPYC)."]}